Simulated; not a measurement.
{"subject": "Diffusion of one Zn adatom at a B step (with a triangular microfacet) of Ir(111)", "series": ["Adatoms at a B step (with a triangular microfacet) of Ir(111), in which the adatom changes", "Zn adatoms at a B step (with a triangular microfacet) of metals' close-packed faces, in which the substrate's metal changes"], "substrate": "The cell has Ir₉₆ and one adatom, in 10.84 × 12.72 Å at 90°, and is 24.9 Å high. It was cut from the fcc crystal (a = 3.834 Å in r²SCAN+rVV10), with close-packed rows along x, and its lowest 48 atoms are held. The slab is the vicinal (3 3 2) face, whose straight steps have no kinks and lie only five or six rows apart. The clean slab was relaxed in each semilocal method, also from one random shake, which found nothing lower by over 0.02 eV. No other reconstruction was tried, whatever the real face does.", "method": {"r²SCAN+rVV10": "Plane-wave PAW in the DFT code, with a cutoff of 570 eV (the middle of a smooth one), 3 × 3 k-points centred on Γ, Gaussian smearing of 0.15 eV extrapolated to zero, and a dipole correction. Sites and saddles were run without spin, unless a test of each found a lower magnetic state. Each site and saddle is converged to 0.03 eV/Å on DFT's own forces, and each saddle's DFT curvature along its path is negative or nearly zero, unless a doubt says otherwise. Forces had an SCF tolerance of 1e-6 eV an atom, which is looser than the default. Each energy had the default, and the program's search for lower electronic states.", "PBEsol": "Converged in the same way at its own lattice constant (-0.1%), with a cutoff of 420 eV. Its points began at r²SCAN+rVV10's, and it had no search of its own for other sites or paths.", "RPBE": "Converged in the same way at its own lattice constant (+1.4%), with a cutoff of 420 eV. Its points began at r²SCAN+rVV10's, and it had no search of its own for other sites or paths.", "search": "The learned potential PET-MAD-S v1.6.0, corrected to this case's 25 r²SCAN+rVV10 points, proposed the structures. From 19 unlike places it found 9 sites and traced 6 paths between sites, and 3 exchanges with one surface atom, of which DFT followed the lowest if it came within about 0.6 eV of the hops. Every energy here is DFT's, but which sites a saddle joins, and the stability of each point in other directions, rest on that corrected potential. An exchange that DFT didn't follow can still end far below the adatom's lowest site.", "left_out": "The energies have no zero-point or thermal part, and no spin–orbit coupling. The cell is neutral, and the surface has no defects but those named."}, "known_errors": ["Against 5 measured barriers along steps, r²SCAN+rVV10's median error is 35% (0.27 eV), and against 10 measured Ehrlich–Schwoebel barriers it is 0.15 eV (120% of their mean size), with 0.68 eV the worst. PBEsol's are 39% and 136%, and RPBE's 30% and 98%. Always guessing the median measured value would err by 18% and 0.05 eV (44%), so both miss our marks. It was noticed afterwards that one measured descent probably counts from a trap at the step's brink. Counted so, r²SCAN+rVV10's median error falls to 0.10 eV (85%), which still misses. Real steps have kinks, at which descent can be easier. On flat faces, mostly of metals, r²SCAN+rVV10's barriers have a median error of 26% against 87 measurements, which misses our mark of 20%.", "Against 26 measured adsorption energies of metal atoms, nearly all on metals, r²SCAN+rVV10's median error is 26% (0.53 eV; always guessing the measured median gives 15%), and it binds too strongly in 21. That misses our mark of 10%.", "A harder search from other starts, begun on another potential, was made for 7 random cases of this sort (1 slower one had not ended, and may do worse). It changed none of 27 barriers by over 0.03 eV, and 1 more had a value in only one of the searches. Rearranged structures are only met by chance, and it met one over 0.1 eV below the usual search's lowest in none of those cases.", "In 4 random cases at steps, one more layer with a finer k-mesh and more vacuum changed barriers by a mean of 0.02 eV (4% of their mean size) and at most 0.05 eV, and adsorption energies by a mean of 0.01 eV (1% or less of their mean size) and at most 0.01 eV. It changed one case's Ehrlich–Schwoebel barriers by more, from +0.09 to -0.06 eV by a hop, and from -0.07 to -0.16 by exchange. Wider terraces weren't tried. "], "meanings": "An adsorption energy is from the clean slab and the free atom, and is negative where the atom binds. The terrace's hop runs along the step, between the first and second rows behind the edge's own. A barrier for descending counts from the lowest site at the brink, or from the terrace's if the brink has none. An Ehrlich–Schwoebel barrier is the descent's saddle less that of the terrace's hop. In an exchange the adatom takes the place of an atom of the edge, and pushes it out to the step's foot. Exchange on the terrace and along the foot isn't covered, though on some (100) faces it is the terrace's easier move.", "doubts": ["Some of these results are doubtful; see the notes after them."], "energies_eV": {"barrier for hopping on the terrace": {"r²SCAN+rVV10": 0.162, "PBEsol": 0.151, "RPBE": 0.119}, "barrier for hopping along the step's foot": {"r²SCAN+rVV10": 0.3, "PBEsol": 0.315, "RPBE": 0.218}, "barrier for descending by a hop": {"r²SCAN+rVV10": 0.233, "PBEsol": 0.226, "RPBE": 0.143}, "Ehrlich–Schwoebel barrier, by a hop": {"r²SCAN+rVV10": 0.038, "PBEsol": 0.0, "RPBE": -0.05}, "energy at the step's foot, from the terrace": {"r²SCAN+rVV10": -0.763, "PBEsol": -0.762, "RPBE": -0.554}, "adsorption energy at the step's foot": {"r²SCAN+rVV10": -2.874, "PBEsol": -2.728, "RPBE": -1.778}}, "agreement_between_methods": ["The barrier for hopping along the step's foot spans 0.097 eV among these 3 methods, or 35% of their mean size.", "They disagree on the sign of the Ehrlich–Schwoebel barrier, by a hop.", "The adsorption energy at the step's foot spans 1.096 eV among these 3 methods, or 45% of their mean size."], "rates_per_second": {"about": "At 25, 100, 250 and 400 °C, for crossing one copy of that saddle from the site that its barrier counts from, by transition-state theory with no tunnelling or recrossing. Every method takes r²SCAN+rVV10's prefactors, which treat the adatom alone, on a held slab, as a quantum harmonic oscillator. The prefactors haven't been checked against measurements, and an error of 0.1 eV in a barrier changes a rate 49-fold at 25 °C and 5.6-fold at 400 °C.", "hopping on the terrace": {"prefactor": "2.2e12, 2.2e12, 2.2e12, 2.2e12 (from vibrations of 2.7, 2.9 and 6.0 THz at the site, and 3.7 and 6.0 THz across the saddle)", "note": "The barrier is under 3 kT from 250 °C in RPBE, and from 400 °C in r²SCAN+rVV10 and PBEsol. The motion is then no longer by separate hops, and the rate is only a scale.", "r²SCAN+rVV10": "3.9e9, 1.4e10, 5.9e10, 1.3e11", "PBEsol": "6.0e9, 2.0e10, 7.6e10, 1.6e11", "RPBE": "2.1e10, 5.3e10, 1.5e11, 2.8e11", "fastest_over_slowest": "5.3, 3.8, 2.6, 2.1"}, "hopping along the step's foot": {"prefactor": "1.9e12, 1.9e12, 1.9e12, 1.9e12 (from vibrations of 2.4, 4.3 and 5.6 THz at the site, and 4.8 and 6.1 THz across the saddle)", "r²SCAN+rVV10": "1.6e7, 1.7e8, 2.5e9, 1.1e10", "PBEsol": "9.1e6, 1.1e8, 1.8e9, 8.4e9", "RPBE": "4.0e8, 2.2e9, 1.5e10, 4.5e10", "fastest_over_slowest": "44, 20, 8.6, 5.3"}, "descending by a hop": {"prefactor": "2.5e12, 2.5e12, 2.5e12, 2.4e12 (from vibrations of 2.5, 2.9 and 6.0 THz at the site, and 3.2 and 5.5 THz across the saddle)", "note": "The barrier is under 3 kT from 400 °C in RPBE. The motion is then no longer by separate hops, and the rate is only a scale.", "r²SCAN+rVV10": "2.8e8, 1.8e9, 1.4e10, 4.4e10", "PBEsol": "3.7e8, 2.2e9, 1.6e10, 5.0e10", "RPBE": "9.5e9, 2.9e10, 1.0e11, 2.1e11", "fastest_over_slowest": "33, 16, 7.4, 4.7"}}, "sites_and_saddles_in_r²SCAN+rVV10": {"terrace site": {"nearest_neighbours_A": "2 Ir at 2.51, 1 Ir at 2.53", "distance_beyond_the_edge's_row_A": -3.82, "height_over_the_edge's_row_A": 2.0, "most_displaced_atom_of_the_slab": "Ir, by 0.07 Å", "adatom's_Bader_charge_e": 0.46, "adatom's_Hirshfeld_moment_muB": 0.0, "change_in_the_work_function_eV": -0.41, "atoms_around_the_adatom_A": "Zn 0.00 0.00 0.00; Ir 1.41 -0.43 -2.03; Ir -1.41 -0.43 -2.03; Ir 0.00 1.94 -1.62; Ir 0.00 -2.73 -2.45; Ir 2.72 1.89 -1.66; Ir -2.72 1.89 -1.66; Ir 0.00 0.73 -4.05"}, "saddle on the terrace": {"energy_over_the_terrace_site_eV": 0.162, "nearest_neighbours_A": "2 Ir at 2.45", "distance_beyond_the_edge's_row_A": -3.37, "height_over_the_edge's_row_A": 2.06, "most_displaced_atom_of_the_slab": "Ir, by 0.08 Å", "adatom's_Bader_charge_e": 0.46, "adatom's_Hirshfeld_moment_muB": 0.0, "change_in_the_work_function_eV": -0.45, "adatom's_rough_share_of_the_motion_along_the_path": 0.98, "atoms_around_the_adatom_A": "Zn 0.00 0.00 0.00; Ir 0.66 -0.88 -2.19; Ir -0.77 1.51 -1.77; Ir 1.99 1.46 -1.78; Ir -2.10 -0.83 -2.18; Ir 0.63 3.70 -1.44; Ir 3.35 -0.82 -2.20; Ir -0.74 -3.16 -2.60; Ir -3.46 1.46 -1.81"}, "site at the brink": {"energy_over_the_terrace_site_eV": -0.033, "nearest_neighbours_A": "2 Ir at 2.51, 1 Ir at 2.56", "distance_beyond_the_edge's_row_A": -0.61, "height_over_the_edge's_row_A": 1.99, "most_displaced_atom_of_the_slab": "Ir, by 0.07 Å", "adatom's_Bader_charge_e": 0.41, "adatom's_Hirshfeld_moment_muB": 0.0, "change_in_the_work_function_eV": -0.4, "atoms_around_the_adatom_A": "Zn 0.00 0.00 0.00; Ir 1.41 0.98 -1.83; Ir -1.41 0.98 -1.83; Ir 0.00 -1.32 -2.19; Ir 2.72 -1.29 -2.22; Ir -2.73 -1.29 -2.22"}, "saddle of the descent by a hop": {"energy_over_the_terrace_site_eV": 0.2, "nearest_neighbours_A": "2 Ir at 2.48", "distance_beyond_the_edge's_row_A": 1.14, "height_over_the_edge's_row_A": 1.73, "most_displaced_atom_of_the_slab": "Ir, by 0.07 Å", "adatom's_Bader_charge_e": 0.36, "adatom's_Hirshfeld_moment_muB": 0.0, "change_in_the_work_function_eV": -0.33, "adatom's_rough_share_of_the_motion_along_the_path": 1.0, "atoms_around_the_adatom_A": "Zn 0.00 0.00 0.00; Ir 1.41 -0.81 -1.87; Ir -1.41 -0.81 -1.87; Ir 0.00 0.49 -3.75; Ir 0.00 -3.03 -2.27; Ir 4.07 -0.82 -1.91; Ir -4.07 -0.82 -1.91"}, "site at the step's foot": {"energy_over_the_terrace_site_eV": -0.763, "nearest_neighbours_A": "1 Ir at 2.53, 2 Ir at 2.66, 2 Ir at 2.67", "distance_beyond_the_edge's_row_A": 2.33, "height_over_the_edge's_row_A": -0.05, "most_displaced_atom_of_the_slab": "Ir, by 0.13 Å", "adatom's_Bader_charge_e": 0.47, "adatom's_Hirshfeld_moment_muB": 0.0, "change_in_the_work_function_eV": -0.07, "atoms_around_the_adatom_A": "Zn 0.00 0.00 0.00; Ir 0.00 -1.03 -2.31; Ir 1.36 1.32 -1.86; Ir -1.36 1.32 -1.86; Ir 1.36 -2.27 -0.33; Ir -1.36 -2.27 -0.33; Ir 2.73 -0.98 -2.21; Ir -2.73 -0.98 -2.21; Ir 0.00 3.61 -1.50"}, "saddle along the step's foot": {"energy_over_the_terrace_site_eV": -0.463, "nearest_neighbours_A": "1 Ir at 2.43, 1 Ir at 2.44, 2 Ir at 2.90", "distance_beyond_the_edge's_row_A": 2.38, "height_over_the_edge's_row_A": 0.09, "most_displaced_atom_of_the_slab": "Ir, by 0.08 Å", "adatom's_Bader_charge_e": 0.5, "adatom's_Hirshfeld_moment_muB": 0.0, "change_in_the_work_function_eV": -0.13, "adatom's_rough_share_of_the_motion_along_the_path": 0.99, "atoms_around_the_adatom_A": "Zn 0.00 0.00 0.00; Ir 0.00 -2.39 -0.45; Ir 0.00 1.34 -2.04; Ir -1.37 -1.02 -2.35; Ir 1.37 -1.02 -2.35; Ir -2.72 -2.34 -0.49; Ir 2.72 -2.34 -0.49; Ir -2.72 1.29 -2.06; Ir 2.72 1.29 -2.06; Ir -1.36 3.58 -1.65; Ir 1.37 3.58 -1.65"}}, "clean_surface": {"work_function_eV": {"r²SCAN+rVV10": 5.41, "PBEsol": 5.41, "RPBE": 5.15}}, "free_atom": {"moment_muB": {"r²SCAN+rVV10": 0.0, "PBEsol": 0.0, "RPBE": 0.0}}, "notes_on_the_results": {"doubts": ["For the saddle on the terrace, site at the step's foot, saddle along the step's foot and clean slab, the program warned in r²SCAN+rVV10 that it couldn't rule out a lower magnetic state."]}, "run_times": ["r²SCAN+rVV10 relaxation of a bulk metal in the DFT code (1 atoms): 12 s on 8 vCPUs (AMD EPYC).", "r²SCAN+rVV10 relaxation of a clean slab (96 atoms): 2,454 s on 16 vCPUs (AMD EPYC).", "search for sites and paths on the learned potential PET-MAD-S v1.6.0 (97 atoms): 476 s on 8 vCPUs (AMD EPYC).", "r²SCAN+rVV10 single points that steer the search in the DFT code, 4 runs (97 atoms): 14 to 24 s each on one H100.", "search for sites and paths on the learned potential PET-MAD-S v1.6.0, corrected to the DFT points so far, 3 runs (97 atoms): 338 to 853 s each on 8 vCPUs (AMD EPYC).", "r²SCAN+rVV10 points that settle a minimum, and its search for lower states, in the DFT code, 3 runs (97 atoms): 111 to 137 s each on one H100.", "r²SCAN+rVV10 points that settle a saddle, and its search for lower states, in the DFT code, 3 runs (97 atoms): 132 to 153 s each on one H100.", "r²SCAN+rVV10 single point of a clean slab, with the search for lower states, in the DFT code (96 atoms): 2,422 s on 16 vCPUs (AMD EPYC).", "r²SCAN+rVV10 states of a free atom in the DFT code (1 atoms): 24 s on 8 vCPUs (AMD EPYC).", "r²SCAN+rVV10 single points for the adatom's vibrations in the DFT code, 6 runs (97 atoms): 30 to 33 s each on one H100.", "PBEsol relaxation of a bulk metal in the DFT code (1 atoms): 8 s on 8 vCPUs (AMD EPYC).", "PBEsol relaxation of a clean slab, 2 runs (96 atoms): 67 to 348 s each on 16 vCPUs (AMD EPYC).", "PBEsol single point of a clean slab, with the search for lower states, in the DFT code (96 atoms): 370 s on 16 vCPUs (AMD EPYC).", "PBEsol states of a free atom in the DFT code (1 atoms): 11 s on 8 vCPUs (AMD EPYC).", "PBEsol points that settle a minimum, and its search for lower states, in the DFT code, 3 runs (97 atoms): 35 to 37 s each on one H100.", "PBEsol points that settle a saddle, and its search for lower states, in the DFT code, 3 runs (97 atoms): 35 to 46 s each on one H100.", "RPBE relaxation of a bulk metal in the DFT code (1 atoms): 9 s on 8 vCPUs (AMD EPYC).", "RPBE relaxation of a clean slab, 2 runs (96 atoms): 52 to 372 s each on 16 vCPUs (AMD EPYC).", "RPBE single point of a clean slab, with the search for lower states, in the DFT code (96 atoms): 360 s on 16 vCPUs (AMD EPYC).", "RPBE states of a free atom in the DFT code (1 atoms): 7 s on 8 vCPUs (AMD EPYC).", "RPBE points that settle a minimum, and its search for lower states, in the DFT code, 3 runs (97 atoms): 39 to 60 s each on one H100.", "RPBE points that settle a saddle, and its search for lower states, in the DFT code, 3 runs (97 atoms): 43 to 47 s each on one H100."]}